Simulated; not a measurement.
{"formula": "Ni2Ti3V(PO4)6", "space_group": "P1", "property": "band gap and magnetic moments under pressure", "method": {"name": "r²SCAN+U (U = 2.4 eV on Ni, 1.4 eV on Ti and 1 eV on V), from cells of slightly less and more volume with the shape and atoms relaxed, at 0 K", "program": "dft", "known_error": "In our tests of r²SCAN on nine mostly stiff crystals without moments, the gap's dE/d ln V was on average 1.0 eV from the measured one and its dE/dP 7 meV per GPa, though a soft crystal's error per GPa can be many times that, and those tests say nothing of a magnet's slopes."}, "notes": ["The remaining notes are on the crystal's structure and ground state.", "In our tests on oxides, the gap in r²SCAN with a U missed measured ones by 0.5 eV on average, and was about as often too wide as too narrow.", "r²SCAN+U can choose the wrong magnetic order, or give one to a crystal that really has none.", "With a U, an order of the d orbitals can distort a crystal far more than it really does."], "caution": "Some of these results are doubtful; see the notes after them.", "structure": {"cell": {"a": 8.398, "b": 8.412, "c": 8.428, "alpha": 61.17, "beta": 61.32, "gamma": 61.31}, "sites": [["Ni", "1a", 0, 0, 0], ["Ni", "1a", 0.4992, 0.4997, 0.4976], ["Ti", "1a", 0.1419, 0.141, 0.14], ["Ti", "1a", 0.3542, 0.3547, 0.3521], ["Ti", "1a", 0.6451, 0.6446, 0.643], ["V", "1a", 0.858, 0.8611, 0.8586], ["P", "1a", 0.0473, 0.7477, 0.4564], ["P", "1a", 0.2484, 0.5464, 0.9491], ["P", "1a", 0.4579, 0.0466, 0.7463], ["P", "1a", 0.5466, 0.9514, 0.2482], ["P", "1a", 0.7484, 0.4583, 0.0448], ["P", "1a", 0.9506, 0.2487, 0.5443], ["O", "1a", 0.0109, 0.8111, 0.6124], ["O", "1a", 0.053, 0.9043, 0.2591], ["O", "1a", 0.092, 0.7434, 0.9438], ["O", "1a", 0.1125, 0.3218, 0.4905], ["O", "1a", 0.1811, 0.3917, 0.985], ["O", "1a", 0.2457, 0.5867, 0.4348], ["O", "1a", 0.2612, 0.0521, 0.9027], ["O", "1a", 0.3218, 0.491, 0.1109], ["O", "1a", 0.3919, 0.9871, 0.1807], ["O", "1a", 0.4099, 0.5648, 0.7524], ["O", "1a", 0.4391, 0.2443, 0.5852], ["O", "1a", 0.4906, 0.1127, 0.3222], ["O", "1a", 0.5112, 0.8864, 0.6718], ["O", "1a", 0.564, 0.7537, 0.4097], ["O", "1a", 0.5874, 0.438, 0.2423], ["O", "1a", 0.6137, 0.0092, 0.8132], ["O", "1a", 0.6733, 0.5113, 0.885], ["O", "1a", 0.7436, 0.9464, 0.0933], ["O", "1a", 0.7531, 0.4099, 0.5635], ["O", "1a", 0.8122, 0.6156, 0.0086], ["O", "1a", 0.887, 0.6728, 0.5085], ["O", "1a", 0.905, 0.2616, 0.0506], ["O", "1a", 0.9445, 0.0922, 0.7418], ["O", "1a", 0.9863, 0.1824, 0.3898]], "relaxed_in": "r²SCAN+U (U = 2.4 eV on Ni, 1.4 eV on Ti and 1 eV on V)", "starting_structure": "a calculated one from the Materials Project"}, "values": {"gap_slope_with_pressure_meV_per_GPa": null, "gap_slope_with_log_volume_eV": null, "least_direct_gap_slope_with_log_volume_eV": null, "log_moment_slope_with_log_volume": 0.04, "hydrostatic_bulk_modulus_GPa": 143}, "ground_state": {"method": "r²SCAN+U", "program": "dft", "energy_above_hull_meV_per_atom": 19, "band_gap_eV": 0.7, "magnetic_order": "ferrimagnetic", "kind_of_order_is_decided_in_this_method": false}, "notes_on_the_results": {"notes": ["With 2% less and more volume (steps of 0.02 in ln V), and the shape and atoms relaxed, in the same magnetic order, the pressure changes by +2.97 and −2.73 GPa, which is a bulk modulus of 143 GPa. Each 1% of volume changes a by 0.38%, b by 0.40% and c by 0.41%, and the angles too.", "The r²SCAN+U gap changes by −11 meV when squeezed and by +22 meV when stretched. Those make no single slope. The squeezed side alone gives a dE/d ln V of 0.56 eV and the stretched side 1.11, and neither counts as a result.", "The least direct gap changes by −11 meV when squeezed and by +24 meV when stretched. Those make no single slope. The squeezed side alone gives a dE/d ln V of 0.56 eV and the stretched side 1.21, and neither counts as a result.", "The integral of the spin density's size, which is 0.20 μB per atom, changes by −0.09% when squeezed and by +0.08% when stretched, so d ln m/d ln V is 0.04. The net moment doesn't change.", "The remaining notes are on the crystal's structure and ground state.", "The crystal's structure is within 0.1 Å of space group R3.", "The crystal's relaxation began in space group R3 with 36 atoms in the primitive cell, and didn't keep that symmetry.", "The lowest calculated mixture of competing phases rests on the fitted energy of Ni, with which that metal's compounds are usually off by 0.1 eV for each of its atoms, and seldom by over 0.3. Alloys and other metal-rich compounds of Ni are left out in r²SCAN+U, and one of them might lower the mixture.", "The magnetic order is undecided, since the lowest states are too close to rank with confidence."]}, "run_times": {"this_property": ["r²SCAN+U relaxation in a fixed cell, 9 runs (36 atoms, 5×5×5 k-mesh, spin-polarised): from 7.5 min (5 steps) to 30 min (20 steps) on 16 vCPUs (AMD EPYC), summing to 2.0 h.", "r²SCAN+U single point with band energies, 3 runs (36 atoms, 5×5×5 k-mesh, bands at 51 k-points, spin-polarised): 2.4 to 3.5 min each on 16 vCPUs (AMD EPYC), summing to 8.6 min.", "Together these used 35 vCPU-hours."]}}